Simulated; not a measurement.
{"formula": "LaMgCu2Zn", "space_group": "I-4m2", "property": "plasma frequency and Fermi velocity", "method": {"name": "r²SCAN", "program": "The DFT code and BoltzTraP2 26.3.1", "known_error": "In our tests on 28 metals, its plasma frequencies missed the measured ones by 13% in the median and were mostly too high, most of all in the magnets Fe and FeSn, at 1.7 and 2.6 times the measured."}, "notes": ["BoltzTraP2 interpolated the bands from 525 irreducible k-points. The sums over the Fermi surface are at 300 K, without spin–orbit coupling. The plasma frequency is Drude's, unscreened. All electrons are taken to have one mean free path λ, which isn't calculated. Correlations that make electrons heavier are left out."], "structure": {"cell": {"a": 4.035, "c": 11.879}, "sites": [["La", "2a", 0, 0, 0], ["Mg", "2c", 0, 0.5, 0.25], ["Cu", "4e", 0, 0, 0.394], ["Zn", "2d", 0, 0.5, 0.75]], "relaxed_in": "r²SCAN", "starting_structure": "a calculated one from the Alexandria database"}, "values": {"plasma_frequency_eV": 5.48, "rms_fermi_velocity_1e5_m_per_s": 6.06, "resistivity_times_mean_free_path_1e-16_ohm_m2": 10.3, "lowest_plasma_frequency_eV": 5.42, "highest_plasma_frequency_eV": 5.5, "resistivity_times_mean_free_path_along_best_axis_1e-16_ohm_m2": 10.2, "resistivity_times_mean_free_path_along_worst_axis_1e-16_ohm_m2": 10.4}, "ground_state": {"method": "r²SCAN", "program": "dft", "energy_above_hull_meV_per_atom": 50, "magnetic_order": "none"}, "notes_on_the_results": {"notes": ["The plasma frequency is 5.50 eV in the ab plane and 5.42 along c, with a root mean square of 5.48. On their own k-mesh, these sums have 0.60 states per eV and atom at the Fermi level.", "The resistivity times λ is 10.2 × 10⁻¹⁶ Ω m² in the ab plane and 10.4 along c, with a harmonic mean of 10.3."]}, "run_times": {"this_property": ["r²SCAN single point with band energies, 4 runs (5 atoms, 512 k-points): from 14 s (bands at 87 k-points) to 27 s (bands at 320 k-points) on 4 vCPUs (AMD EPYC), summing to 90 s.", "r²SCAN single point with band energies (5 atoms, 512 k-points, bands at 525 k-points): 14 s on 16 vCPUs (AMD EPYC).", "BoltzTraP2, band interpolation and Boltzmann transport, 3 runs (5 atoms, 5 bands): from 14 s (87 irreducible k-points) to 15 s (525 irreducible k-points) on 4 vCPUs (AMD EPYC), summing to 43 s.", "Together these used 13 vCPU-minutes."]}}